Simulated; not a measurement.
{"formula": "Zr2TiNiPd3As4", "space_group": "Pm", "property": "relaxed structure and formation energy", "method": {"name": "r²SCAN", "program": "dft", "known_error": "On compounds other than oxides and halides in our tests, it missed measured formation enthalpies by 0.06 eV per atom and volumes by 1.6% on average. Its competing phases and elements may have used any of our builds. Put on one zero, their energies agreed within 0.13 meV per atom in nine of ten, but about one magnetic run in fifty ended in another state."}, "notes": ["A learned potential took the relaxation's first steps, and DFT finished it. No distortion of lower symmetry was looked for, except any that an order of spins or orbitals brings, so the crystal may be unstable against one.", "The hull is built from a list of measured and predicted phases of these elements, in the same method. Most of those were relaxed by a learned potential and then loosely by DFT, which in a few left the potential's cell as it was.", "In our tests the cohesive energies of 22 transition metals missed by 0.4 eV per atom on average, and a compound carries its elements' errors in proportion.", "The states at the Fermi level are averaged over about 0.1 eV.", "A label such as Zr1 counts that element's sites, in the structure's order.", "The formation energy is relative to ω-Zr (lower in r²SCAN than its usual form), ω-Ti (lower in r²SCAN than its usual form), ferromagnetic fcc Ni, fcc Pd (ferromagnetic in r²SCAN, unlike the real metal; the moments lower that metal by about 10 meV per Pd atom) and black As (not its usual form).", "Our list of phases has no other structure of this formula, so none was compared."], "values": {"formation_energy_eV_per_atom": -0.84, "energy_above_hull_meV_per_atom": 36, "cohesive_energy_eV_per_atom": 4.89, "band_gap_eV": 0.0, "states_at_fermi_level_per_eV_per_atom": 0.18, "unenhanced_sommerfeld_coefficient_mJ_per_K2_per_mol_of_atoms": 0.42, "density_g_per_cm3": 7.95, "volume_Å3_per_atom": 17.23, "magnetic_order": "none", "dimensions_of_bonding": 3, "is_polar": true, "nearest_neighbours_Å": {"Ni–As": 2.34, "Pd–As": 2.42, "Ti–As": 2.64, "Zr–As": 2.65}, "neighbours": {"Zr1": "5 As (1 at 2.65, 2 at 2.71 and 2 at 2.88 Å), 5 Pd (1 at 2.98, 2 at 3.03 and 2 at 3.07 Å), 1 Ni at 3.20 Å and 2 Zr at 3.42 and 3.53 Å", "Zr2": "5 As (2 at 2.75, 1 at 2.78 and 2 at 2.94 Å), 1 Ni at 2.84 Å, 5 Pd (2 at 2.91, 2 at 2.93 and 1 at 3.26 Å), 2 Zr at 3.42 and 3.53 Å and 2 Ti at 3.44 Å", "Ti": "5 As (2 at 2.64, 1 at 2.73 and 2 at 2.76 Å), 4 Pd (1 at 2.80 and 3 at 3.11 Å), 2 Ni at 2.86 Å and 2 Zr at 3.44 Å [1 more As at 3.52 Å]", "Ni": "4 As (1 at 2.34, 2 at 2.39 and 1 at 2.55 Å), 2 Pd at 2.69 Å, 2 Zr at 2.84 and 3.20 Å and 2 Ti at 2.86 Å", "Pd1": "4 As (1 at 2.42, 2 at 2.48 and 1 at 2.67 Å), 2 Pd at 2.87 Å, 2 Zr at 2.98 and 3.26 Å and 2 Ti at 3.11 Å [PdAs₄ tetrahedron, uneven bonds, angles 95 to 116°]", "Pd2": "4 As (2 at 2.57, 1 at 2.64 and 1 at 2.74 Å), 2 Pd at 2.87 Å, 4 Zr (2 at 2.91 and 2 at 3.03 Å) and 1 Ti at 3.11 Å [PdAs₄ tetrahedron, angles 93 to 122°]", "Pd3": "4 As (3 at 2.52 and 1 at 2.57 Å), 2 Ni at 2.69 Å, 1 Ti at 2.80 Å and 4 Zr (2 at 2.93 and 2 at 3.07 Å) [PdAs₄ tetrahedron, angles 99 to 115°]", "As1": "1 Ni at 2.34 Å, 3 Pd (2 at 2.57 and 1 at 2.67 Å), 2 Ti at 2.64 Å and 1 Zr at 2.78 Å", "As2": "3 Pd (1 at 2.42 and 2 at 2.52 Å), 1 Ni at 2.55 Å, 1 Zr at 2.65 Å and 2 Ti at 2.76 Å", "As3": "2 Ni at 2.39 Å, 2 Pd at 2.57 and 2.64 Å and 4 Zr (2 at 2.71 and 2 at 2.94 Å)", "As4": "4 Pd (2 at 2.48, 1 at 2.52 and 1 at 2.74 Å), 1 Ti at 2.73 Å and 4 Zr (2 at 2.75 and 2 at 2.88 Å)"}, "shortest_distances_of_other_pairs_Å": {"Ti–Ti": 3.85, "Ni–Ni": 3.85}, "lowest_mixture_of_other_formulas": [{"formula": "Zr3Pd4As4", "space_group": "Pm", "share_of_atoms": 0.667, "formation_energy_eV_per_atom": -0.934, "structure_is_from": "OQMD"}, {"formula": "Ti3Ni4As4", "space_group": "Pm", "share_of_atoms": 0.167, "formation_energy_eV_per_atom": -0.76, "structure_is_from": "OQMD"}, {"formula": "Ti3Ni2Pd2As4", "space_group": "Pm", "share_of_atoms": 0.167, "formation_energy_eV_per_atom": -0.757, "structure_is_from": "OQMD"}], "energy_above_that_mixture_meV_per_atom": 36}, "structure": {"cell": {"a": 6.607, "b": 3.852, "c": 7.448, "beta": 90.15}, "sites": [["Zr", "1a", 0, 0, 0], ["Zr", "1a", 0.4923, 0, 0.1446], ["Ti", "1b", 0.5629, 0.5, 0.5217], ["Ni", "1a", 0.4086, 0, 0.7703], ["Pd", "1a", 0.9015, 0, 0.3906], ["Pd", "1b", 0.1907, 0.5, 0.2644], ["Pd", "1b", 0.6607, 0.5, 0.888], ["As", "1a", 0.2949, 0, 0.4731], ["As", "1a", 0.7852, 0, 0.699], ["As", "1b", 0.2729, 0.5, 0.9179], ["As", "1b", 0.7806, 0.5, 0.2099]], "relaxed_in": "r²SCAN", "before_relaxation": {"source": "a calculated one from the Open Quantum Materials Database", "space_group": "Pm", "cell": {"a": 6.62, "b": 3.878, "c": 7.519, "beta": 90.26}, "sites": [["Zr", "1a", 0, 0, 0], ["Zr", "1a", 0.4921, 0, 0.1433], ["Ti", "1b", 0.5625, 0.5, 0.5173], ["Ni", "1a", 0.4081, 0, 0.7672], ["Pd", "1a", 0.8969, 0, 0.3893], ["Pd", "1b", 0.1893, 0.5, 0.2651], ["Pd", "1b", 0.6624, 0.5, 0.8835], ["As", "1a", 0.2933, 0, 0.4709], ["As", "1a", 0.7878, 0, 0.6971], ["As", "1b", 0.274, 0.5, 0.9174], ["As", "1b", 0.781, 0.5, 0.206]]}}, "notes_on_the_results": {"notes": ["Through its 5 As, Zr1 shares edges with 4 Zr, 1 Ni and 5 Pd, and corners with 4 Zr (Zr–As–Zr 132 to 136°), 4 Ti, 3 Ni and 5 Pd. Through its 5 As, Zr2 shares edges with 4 Zr, 2 Ti, 1 Ni and 5 Pd, and corners with 4 Zr (Zr–As–Zr 132 to 136°), 3 Ni and 5 Pd. Through its 5 As, Ti shares edges with 2 Zr, 2 Ti, 2 Ni and 4 Pd, and corners with 4 Zr and 8 Pd. Through its 4 As, Ni shares edges with 2 Zr, 2 Ti and 2 Pd, and corners with 6 Zr, 2 Ni (Ni–As–Ni 107°) and 6 Pd. Through its 4 As, Pd1 shares edges with 2 Zr, 2 Ti and 2 Pd, and corners with 6 Zr, 2 Ti, 2 Ni and 6 Pd (Pd–As–Pd 102 to 129°). Through its 4 As, Pd2 shares edges with 4 Zr, 1 Ti and 2 Pd, and corners with 2 Zr, 3 Ti, 4 Ni and 4 Pd (Pd–As–Pd 97 to 117°). Through its 4 As, Pd3 shares edges with 4 Zr, 1 Ti and 2 Ni, and corners with 2 Zr, 3 Ti and 8 Pd (Pd–As–Pd 99 to 129°).", "No lower state came from starting with parallel or opposed spins.", "It has no gap, as the valence and conduction bands overlap, by at least 0.23 eV."]}, "run_times": {"relaxation_and_ground_state": ["The learned potential PET-OMat, first guess at the structure, which DFT may not use (11 atoms): 10 s on 4 vCPUs (Intel Xeon).", "r²SCAN single point, 4 runs (11 atoms): from 21 s (54 k-points, spin-polarised) to 26 s (192 k-points, light settings) on 4 vCPUs, summing to 94 s.", "r²SCAN single point, 8 runs: from 15 s (11 atoms, 168 k-points, spin-polarised, light settings) to 40 s (22 atoms, 96 k-points, spin-polarised, light settings) on 16 vCPUs (Intel Xeon), summing to 3.5 min.", "r²SCAN relaxation (11 atoms, 210 k-points, 6 steps): 31 s on 16 vCPUs (Intel Xeon).", "r²SCAN single point with band energies, 4 runs (11 atoms, 240 k-points): from 10 s (bands at 50 k-points) to 55 s (bands at 1,081 k-points) on 16 vCPUs, summing to 1.8 min.", "Together these used 1.7 vCPU-hours."]}}